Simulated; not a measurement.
{"molecule": "Co(CO)4", "what": "How tetracarbonylcobalt ionises, takes up an electron and breaks into ions, in the gas", "formula": "C4CoO4", "ligands": {"CO": "carbonyl"}, "about": "Each species is calculated as one molecule in vacuum, in its lowest form found. Molecules are chosen to fill series, and some have never been made.", "series": ["The ions of M(CO)4, in the gas", "The ions of Co(CO)ₙ, in the gas", "Ions by the loss of CO from M(CO)4, in the gas", "Ions by the loss of CO from Co(CO)ₙ, in the gas"], "method": {"program": "PySCF 2.15.1, with density fitting. Our own code converges most of its orbitals, by direct minimisation, moves the atoms, and does some of its sums in a faster order.", "structures": "Relaxed in ωB97X-D3(BJ) and def2-TZVP (def2-SVP on C and H past 12 atoms), with core potentials beyond Kr, and with diffuse s and p functions for an anion. Differences of its forces gave the harmonic vibrations. Hirshfeld's charges and spins rest on spherical, spin-restricted Hartree–Fock atoms in their ground configurations, with fractional fillings.", "search": "A neutral's shapes, conformers and spins were searched with the learned potential OrbMol-v2, and then with DFT. Each ion was relaxed in its likely spins, first in def2-SVP, from the neutral's structure, from forms that the potential proposed and, with up to 8 atoms, from stretched and bent ones. It's the lowest form that any start reached, even if its bonds changed. Other isomers weren't searched for, and may lie lower.", "energies": "Differences of single points on those structures, with all electrons and scalar relativity (X2C), in x2c-TZVPPall with diffuse s, p and d functions (on H, x2c-TZVPall with a diffuse s). Each electronic state is the lowest found in ωB97X-D3(BJ), and the other methods start from it. Open shells are unrestricted, and so is a singlet where that was found to lower it. The main method is ωB97M-V, whose VV10 term is added after convergence, and B2GP-PLYP is a double hybrid. Each species has the spin that is lowest in ωB97M-V, unless all three other functionals put another lower. PBE0, and r²SCAN more so, tend to spread a hole or an extra electron too widely, which makes such ions too stable. An anion counts only if it holds its electron, in ωB97M-V and at its own structure, since the energy of one that doesn't depends on the basis.", "shared_terms": "Every method's value includes the same spin–orbit shift, from two-component X2C with Boettger's screening, in a split-valence basis, with 30% exact and 70% non-collinear Slater exchange, whose spin part is scaled where a transition metal's spin would otherwise change. In tests that scaling itself lowered a state by up to 0.14 eV (2% of an ionisation energy), and which states had it isn't recorded. The shift can also miss much of a degenerate level's lowering, which matters most in small radicals of heavy metals. Adiabatic values and thresholds are for 0 K, with the same unscaled zero-point energies. Vertical ones have none. An affinity is positive where the anion lies below the neutral.", "neutrals_whose_search_was_refined_in_PBE0-D3(BJ)_in_dft": ["Co(CO)4", "Co(CO)3", "CO"]}, "checks_against_measurements": ["On 24 measured vertical ionisation energies of transition metals' compounds (d⁰ and d¹⁰ halides and oxides, metallocenes and two carbonyls), ωB97M-V is off by a mean of 0.22 eV (2.3%), which passes the limit of 5% that was set beforehand, as do its trends. Its mean signed error is -0.7%, and its largest is 0.64 eV. Its differences between related molecules are 32% off, and 27 of the 30 that are clearly not zero have the right sign. The other methods' mean errors are PBE0-D3(BJ) 3.5% on 24, r²SCAN-D4 4.2% on 24, B2GP-PLYP-D3(BJ) 4.2% on 24, CCSD(T) 1.6% on 16.", "On 23 measured adiabatic ionisation energies of transition metals' compounds (small oxides, carbonyls, Cp compounds and three monofluorides), ωB97M-V is off by a mean of 0.22 eV (2.9%), which passes the limit of 5% that was set beforehand, as do its trends. Its mean signed error is -1.8%, and its largest is 0.68 eV. Its differences between related molecules are 16% off, and 37 of the 38 that are clearly not zero have the right sign. The other methods' mean errors are PBE0-D3(BJ) 2.4% on 23, r²SCAN-D4 2.7% on 23, B2GP-PLYP-D3(BJ) 7.1% on 23, CCSD(T) 1.7% on 14.", "On 36 measured adiabatic electron affinities of transition metals' compounds (mostly oxides and carbonyls, with only two halides), ωB97M-V is off by a mean of 0.20 eV (9.8%), which passes the limit of 12% that was set beforehand, as do its trends. It had no case like this one, so this counts as unchecked.", "On 14 measured vertical detachment energies (two thirds of them of metal halides' closed-shell anions), ωB97M-V is off by a mean of 0.13 eV (2.7%), but that is too few to judge. It gave no value for 1 more. Its mean signed error is -2.0%, and its largest is 0.22 eV. Its differences between related molecules are 17% off, and 5 of the 5 that are clearly not zero have the right sign. The other methods' mean errors are PBE0-D3(BJ) 11.1% on 14, r²SCAN-D4 15.0% on 14, B2GP-PLYP-D3(BJ) 5.4% on 14, CCSD(T) 1.2% on 14.", "On 16 measured thresholds of dissociative ionisation (of halomethanes, three hydrides and three carbonyls), ωB97M-V is off by a mean of 0.25 eV (2.1%), which passes the limit of 3% that was set beforehand, as do its trends. It had no case like this one, so this counts as unchecked.", "Vertical affinities and the other thresholds have no check of their own."], "check_of_the_search": "120 of these molecules, of up to 25 atoms, were drawn at random and calculated again from other starts, with twice the search. Of 63 main-group ones, 59 kept their ionisation energies and adiabatic affinity within 0.05 eV (about 0.5% of an ionisation energy), and in 1 a value changed by over 0.2 eV or only one search found the ion. Of 57 with a transition metal, 54 kept their ionisation energies and adiabatic affinity within 0.05 eV (about 0.5% of an ionisation energy), and in none a value changed by over 0.2 eV or only one search found the ion.", "check_in_a_second_code": "Psi4 1.11 repeated ωB97M-V's single points for 56 small molecules drawn at random, from its own first guess and with no search for the electronic state. Of 99 adiabatic ionisation energies and affinities, 88 agree within 0.02 eV (about 0.2% of an ionisation energy, or 1% of an affinity), and 9 differ by over 0.1 eV. In 8 of those Psi4's total energies are the higher, as they would be if it stopped in a higher state. The median difference is 0.3 meV. ", "doubts": ["Some of these results are doubtful; see the notes after them."], "ionisation": {"vertical_ionisation_energy": {"eV": {"ωB97M-V": 7.9, "PBE0-D3(BJ)": 8.13, "r²SCAN-D4": 8.54, "B2GP-PLYP-D3(BJ)": 8.21}, "agreement": "They agree on its sign, and span 0.64 eV (8% of ωB97M-V's).", "of_which_eV": {"spin–orbit": 0.0}}, "adiabatic_ionisation_energy": {"eV": {"ωB97M-V": 7.02, "PBE0-D3(BJ)": 7.42, "r²SCAN-D4": 8.1, "B2GP-PLYP-D3(BJ)": 7.63}, "agreement": "They agree on its sign, and span 1.08 eV (15% of ωB97M-V's).", "of_which_eV": {"zero-point": -0.04, "spin–orbit": 0.0}}, "the_ion's_relaxation_from_the_neutral's_structure_in_ωB97M-V_eV": -0.85, "the_orbital_that_is_emptied_in_ωB97M-V": {"percent_on": {"Co 3d": 64, "C 2p": 18, "O 2p": 12}, "rms_radius_Å": 1.4, "without_that_electron_it_is_a": "triplet"}}, "attachment": {"vertical_electron_affinity": {"eV": {"ωB97M-V": 1.66, "PBE0-D3(BJ)": 1.84, "r²SCAN-D4": 2.31, "B2GP-PLYP-D3(BJ)": 6.02}, "agreement": "They agree on its sign, and span 4.36 eV (263% of ωB97M-V's).", "of_which_eV": {"spin–orbit": 0.0}}, "adiabatic_electron_affinity": {"eV": {"ωB97M-V": 2.27, "PBE0-D3(BJ)": 2.54, "r²SCAN-D4": 3.05, "B2GP-PLYP-D3(BJ)": 6.33}, "agreement": "They agree on its sign, and span 4.06 eV (179% of ωB97M-V's).", "of_which_eV": {"zero-point": -0.03, "spin–orbit": 0.0}}, "anion's_vertical_detachment_energy": {"eV": {"ωB97M-V": 2.92, "PBE0-D3(BJ)": 3.11, "r²SCAN-D4": 3.47, "B2GP-PLYP-D3(BJ)": 6.25}, "agreement": "They agree on its sign, and span 3.33 eV (114% of ωB97M-V's).", "of_which_eV": {"spin–orbit": 0.0}}, "the_ion's_relaxation_from_the_neutral's_structure_in_ωB97M-V_eV": -0.64, "the_extra_electron's_orbital_in_the_relaxed_anion_in_ωB97M-V": {"percent_on": {"Co 3d": 57, "C 2p": 21, "O 2p": 13, "C 2s": 5}, "rms_radius_Å": 1.5, "without_that_electron_it_is_a": "doublet"}}, "breaking": {"a_threshold_is": "The least energy that an electron has to bring, for two parts at rest in their lowest forms. An ion can appear later than that, since no barrier or rate of breaking is calculated, and attachment happens only at the molecule's resonances, which aren't calculated either. A negative threshold means that the step gives out energy. To break a bond into neutrals or an ion pair, an electron usually has to excite the molecule first, which can take several eV more than the energy given. Only the breaks that are listed were calculated, and another, such as one within a ligand or the loss of H2 or HX, may need less.", "breaks": [{"parts": [{"species": "Co(CO)3", "name": "tricarbonylcobalt", "spins": {"Co(CO)3": "doublet", "Co(CO)3⁺": "triplet", "Co(CO)3⁻": "singlet"}, "in_ωB97M-V_eV": {"adiabatic ionisation energy": 6.86, "adiabatic electron affinity": 1.27}}, {"species": "CO", "name": "carbon monoxide", "spins": {"CO": "singlet", "CO⁺": "doublet"}, "in_ωB97M-V_eV": {"adiabatic ionisation energy": 14.21}, "notes": ["No form of CO⁻ was found that holds its electron and lies less than 1 eV above CO, in ωB97X-D3(BJ) and without zero-point energy."]}], "thresholds": [{"bond dissociation energy at 0 K": "Co(CO)4 → Co(CO)3 + CO", "eV": {"ωB97M-V": 1.07, "PBE0-D3(BJ)": 1.26, "r²SCAN-D4": 1.56, "B2GP-PLYP-D3(BJ)": 1.75}, "agreement": "They agree on its sign, and span 0.68 eV (64% of ωB97M-V's).", "of_which_eV": {"zero-point": -0.09, "spin–orbit": 0.0}}, {"dissociative ionisation": "e⁻ + Co(CO)4 → Co(CO)3⁺ + CO + 2 e⁻", "eV": {"ωB97M-V": 7.93, "PBE0-D3(BJ)": 8.47, "r²SCAN-D4": 9.37, "B2GP-PLYP-D3(BJ)": 8.74}, "agreement": "They agree on its sign, and span 1.44 eV (18% of ωB97M-V's).", "of_which_eV": {"zero-point": -0.11, "spin–orbit": 0.0}, "dissociation_energy_of_Co(CO)4⁺_into_these_in_ωB97M-V_eV": 0.91}, {"dissociative ionisation": "e⁻ + Co(CO)4 → Co(CO)3 + CO⁺ + 2 e⁻", "eV": {"ωB97M-V": 15.28, "PBE0-D3(BJ)": 15.24, "r²SCAN-D4": 15.39, "B2GP-PLYP-D3(BJ)": 15.78}, "agreement": "They agree on its sign, and span 0.54 eV (4% of ωB97M-V's).", "of_which_eV": {"zero-point": -0.08, "spin–orbit": 0.0}, "dissociation_energy_of_Co(CO)4⁺_into_these_in_ωB97M-V_eV": 8.27}, {"dissociative attachment": "e⁻ + Co(CO)4 → Co(CO)3⁻ + CO", "eV": {"ωB97M-V": -0.2, "PBE0-D3(BJ)": -0.27, "r²SCAN-D4": -0.56, "B2GP-PLYP-D3(BJ)": -3.23}, "agreement": "They agree on its sign, and span 3.03 eV (1515% of ωB97M-V's).", "of_which_eV": {"zero-point": -0.09, "spin–orbit": 0.0}, "dissociation_energy_of_Co(CO)4⁻_into_these_in_ωB97M-V_eV": 2.07}, {"ion pair": "e⁻ + Co(CO)4 → Co(CO)3⁻ + CO⁺ + e⁻", "eV": {"ωB97M-V": 14.01, "PBE0-D3(BJ)": 13.71, "r²SCAN-D4": 13.27, "B2GP-PLYP-D3(BJ)": 10.8}, "agreement": "They agree on its sign, and span 3.21 eV (23% of ωB97M-V's).", "of_which_eV": {"zero-point": -0.08, "spin–orbit": 0.0}}]}], "notes": ["In ωB97M-V the lowest dissociative ionisation here is e⁻ + Co(CO)4 → Co(CO)3⁺ + CO + 2 e⁻, at 7.93 eV. It's the lowest in the other methods too."]}, "structures": [{"species": "Co(CO)4", "spin": "doublet", "⟨S²⟩_in_ωB97M-V": 0.79, "in_ωB97X-D3(BJ)": {"parts": [{"part": "Co", "count": 1, "Hirshfeld_charge_e": -0.02, "Hirshfeld_spin": 0.98}, {"part": "CO", "count": 3, "distances_Å": {"Co–C": 1.836}, "Hirshfeld_charge_e": 0.0, "Hirshfeld_spin": 0.01}, {"part": "CO", "count": 1, "distances_Å": {"Co–C": 1.849}, "Hirshfeld_charge_e": 0.02, "Hirshfeld_spin": 0.0}], "angles_degrees": {"C–Co–C": [99, 118]}, "zero_point_energy_eV": 0.87, "atoms_Å": "Co 0.000 0.000 0.000; C -1.502 -0.287 1.015; O -2.437 -0.500 1.623; C 1.632 -0.309 0.782; O 2.644 -0.534 1.245; C -0.089 1.272 -1.321; O -0.146 2.028 -2.166; C -0.090 -1.511 -1.062; O -0.143 -2.437 -1.713"}}, {"species": "Co(CO)4⁺", "spin": "triplet", "⟨S²⟩_in_ωB97M-V": 2.02, "spins_relaxed": ["singlet", "triplet"], "electronic_energies_of_other_low_spins_over_this_one_eV": {"singlet": {"ωB97M-V": 0.43, "PBE0-D3(BJ)": 0.28, "r²SCAN-D4": 0.02, "B2GP-PLYP-D3(BJ)": -0.09}}, "starts_relaxed": {"by the learned potential": 36, "by DFT": 4}, "in_ωB97X-D3(BJ)": {"parts": [{"part": "Co", "count": 1, "Hirshfeld_charge_e": 0.21, "Hirshfeld_spin": 1.86}, {"part": "CO", "count": 2, "distances_Å": {"Co–C": 1.986}, "Hirshfeld_charge_e": 0.18, "Hirshfeld_spin": 0.02}, {"part": "CO", "count": 2, "distances_Å": {"Co–C": 1.999}, "Hirshfeld_charge_e": 0.21, "Hirshfeld_spin": 0.05}], "angles_degrees": {"C–Co–C": [98, 101, 147]}, "zero_point_energy_eV": 0.832, "atoms_Å": "Co 0.000 0.000 0.000; C -1.551 -0.072 1.238; O -2.432 -0.126 1.926; C 1.484 -0.552 1.220; O 2.305 -0.876 1.906; C -0.664 1.323 -1.341; O -1.054 2.054 -2.092; C -0.341 -1.704 -0.961; O -0.548 -2.667 -1.493"}}, {"species": "Co(CO)4⁻", "spin": "singlet", "spins_relaxed": ["singlet", "triplet"], "starts_relaxed": {"by the learned potential": 22, "by DFT": 3}, "in_ωB97X-D3(BJ)": {"parts": [{"part": "Co", "count": 1, "Hirshfeld_charge_e": -0.2}, {"part": "CO", "count": 4, "distances_Å": {"Co–C": 1.757}, "Hirshfeld_charge_e": -0.2}], "angles_degrees": {"C–Co–C": [109, 110]}, "zero_point_energy_eV": 0.901, "atoms_Å": "Co 0.000 0.000 0.000; C -1.492 0.631 0.680; O -2.474 1.046 1.128; C -0.169 -0.138 -1.743; O -0.281 -0.230 -2.891; C 1.325 1.090 0.377; O 2.197 1.808 0.627; C 0.330 -1.584 0.685; O 0.546 -2.627 1.135"}}], "notes_on_the_results": {"doubts": ["ωB97M-V lies 0.55 eV outside the other functionals' range for e⁻ + Co(CO)4 → Co(CO)3⁺ + CO + 2 e⁻ (and over 0.3 eV for the adiabatic ionisation energy and 1 more threshold), so the main value is unsure. In smaller compounds of transition metals where it did so, CCSD(T) usually lay towards the others.", "The double hybrid lies 3.71 eV outside the other functionals' range for the vertical electron affinity (and over 0.6 eV for the anion's vertical detachment energy, the adiabatic electron affinity and 2 thresholds). Either side may be wrong, as where one determinant describes a species badly.", "In the reference determinant of B2GP-PLYP-D3(BJ), Co(CO)4 is a mixture of spins (⟨S²⟩ is 1.35, against 0.75 for a pure doublet), which makes B2GP-PLYP-D3(BJ) less sure.", "The methods disagree on the spin of Co(CO)4⁺: the singlet is lower in B2GP-PLYP-D3(BJ), by up to 0.09 eV. The relaxed Co(CO)4⁺ is taken as the triplet in every method.", "In the reference determinant of B2GP-PLYP-D3(BJ), Co(CO)3 is a mixture of spins (⟨S²⟩ is 1.42, against 0.75 for a pure doublet), which makes B2GP-PLYP-D3(BJ) less sure.", "In the reference determinant of B2GP-PLYP-D3(BJ), Co(CO)4 at the anion's structure is a mixture of spins (⟨S²⟩ is 1.11, against 0.75 for a pure doublet), which makes B2GP-PLYP-D3(BJ) less sure.", "In B2GP-PLYP-D3(BJ) the adiabatic affinity is above the vertical detachment energy, by up to 0.11 eV in electronic energy, which a method's own lowest structures and states couldn't give. These are single points on ωB97X-D3(BJ)'s, so at least one of the two values is poor there."]}, "run_times": ["ωB97X-D3(BJ) relaxations of a neutral species, with its vibrations, and its single points in four functionals and with spin–orbit coupling, and its ions at that structure, its Hartree–Fock orbitals and its dipole in small fields, in PySCF, 2 runs (7 to 9 atoms): 992 to 2,097 s each on 8 vCPUs (AMD EPYC).", "search over the ions' shapes, conformers and spins, with the learned potential OrbMol-v2, 2 runs (7 to 9 atoms): 33 to 36 s each on 4 vCPUs (AMD EPYC, Intel Xeon).", "ωB97X-D3(BJ) relaxations of a cation, with its vibrations, and its single points in four functionals and with spin–orbit coupling, in PySCF, 2 runs (7 to 9 atoms): 854 to 1,910 s each on 8 vCPUs (AMD EPYC, Intel Xeon).", "ωB97X-D3(BJ) relaxations of an anion, with its vibrations, and its single points in four functionals and with spin–orbit coupling, in PySCF, 2 runs (7 to 9 atoms): 1,098 to 1,157 s each on 8 vCPUs (AMD EPYC, Intel Xeon).", "ωB97X-D3(BJ) relaxations of a neutral species, with its vibrations, and its single points in four functionals and with spin–orbit coupling, and its ions at that structure, its Hartree–Fock orbitals and its dipole in small fields, in PySCF (2 atoms): 21 s on 4 vCPUs (AMD EPYC).", "ωB97X-D3(BJ) relaxations of a cation, with its vibrations, and its single points in four functionals and with spin–orbit coupling, in PySCF (2 atoms): 26 s on 4 vCPUs (AMD EPYC).", "ωB97X-D3(BJ) relaxations of an anion, in PySCF (2 atoms): 14 s on 4 vCPUs (AMD EPYC)."]}